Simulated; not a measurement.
{"formula": "MgFeB14", "space_group": "Imma", "property": "magnetic ground state among collinear orders", "method": {"name": "r²SCAN", "program": "dft", "known_error": "On insulators without a U in our tests, it told rightly whether a magnet has a net moment or is an antiferromagnet in 124 of 135, missed measured ordered moments by 0.4 μB on average, and gave an order to 9 of 22 that really have none. Its competing phases and elements may have used any of our builds. Put on one zero, their energies agreed within 0.13 meV per atom in nine of ten, but about one magnetic run in fifty ended in another state."}, "notes": ["The moments are spins alone, and a site's is that within a sphere whose radius is about 0.4 of its atom's shortest bond.", "r²SCAN puts the magnetic metals Cr, Fe and Co too low in energy beside many of their compounds, so one that has been made can seem unstable, most of all where that element is among its competing phases.", "In an intermetallic compound, boride, carbide or silicide of a transition metal, the gap in r²SCAN can be too wide as well as too narrow."], "caution": "Some of these results are doubtful; see the notes after them.", "structure": {"cell": {"a": 5.897, "b": 10.314, "c": 8.129}, "sites": [["Mg", "4e", 0, 0.25, 0.6406], ["Fe", "4c", 0.25, 0.25, 0.25], ["B", "8h", 0, 0.0871, 0.172], ["B", "8h", 0, 0.1448, 0.3804], ["B", "8h", 0, 0.1668, 0.9688], ["B", "16j", 0.1575, 0.0623, 0.8363], ["B", "16j", 0.2466, 0.0804, 0.0446]], "relaxed_in": "r²SCAN", "starting_structure": "a calculated one from the Alexandria database"}, "values": {"magnetic_order": "antiferromagnetic", "kind_of_order_is_decided_in_this_method": true, "net_moment_μB_per_formula_unit": 0.0, "site_moments_μB": {"Fe": [2.74, -2.74]}, "list_of_orders": [{"order": "spins opposed in none of the Fe–Fe pairs at 2.95 Å and all at 6.58 Å", "energy_meV_per_magnetic_atom": -137}, {"order": "spins opposed in half of the Fe–Fe pairs at 2.95 Å and all at 6.58 Å", "energy_meV_per_magnetic_atom": -130}, {"order": "the ground state's order (spins opposed in all of the Fe–Fe pairs at 2.95 Å and none at 6.58 Å)", "energy_meV_per_magnetic_atom": -129}, {"order": "spins opposed in all of the Fe–Fe pairs at 2.95 Å and half at 6.58 Å", "energy_meV_per_magnetic_atom": -126}, {"order": "parallel spins", "energy_meV_per_magnetic_atom": 0}]}, "ground_state": {"method": "r²SCAN", "program": "dft", "energy_above_hull_meV_per_atom": 40}, "notes_on_the_results": {"notes": ["By their coarse meshes of k-points, the list's energies can be several meV off.", "Spins are opposed in all of the Fe–Fe pairs at 2.95 Å. The spins form alternating (100) layers, 2.9 Å apart.", "This is the lowest state found from nine collinear starts. The list's distances and energies, per Fe, are from rougher runs with fewer k-points, on the structure relaxed from parallel spins. With the two compared states relaxed and with the full k-points, this state lies 141 meV per Fe below parallel spins. The order that is lowest in the list has no final run to set against this one, so the pattern of the opposed spins is in doubt. The list leaves out further states, from −122 up. In the list, the state at 0 is a metal.", "By our own fit to the orders' energies, the couplings compete. So a non-collinear order, which this search leaves out, may be lower."]}}